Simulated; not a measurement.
{"formula": "Mg9Si5", "space_group": "P6_3/m", "property": "a calculation that gave no result", "of": {"calculation": "a search for hops corrected by DFT", "settings": {"ion": "Mg", "by": "interstitial", "charge": 0, "directions": 1}}, "method": {"name": "a search for hops corrected by DFT, for the crystal as relaxed in r²SCAN", "program": "UPET 0.3.1, and the DFT code"}, "caution": "The crystal's structure or ground state is in some doubt; see the notes after the results.", "structure": {"cell": {"a": 7.14, "c": 12.289}, "sites": [["Mg", "6h", 0.3457, 0.0719, 0.25], ["Mg", "12i", 0.0841, 0.6787, 0.0832], ["Si", "2c", "1/3", "2/3", 0.25], ["Si", "4e", 0, 0, 0.1006], ["Si", "4f", "1/3", "2/3", 0.587]], "relaxed_in": "r²SCAN", "starting_structure": "a calculated one from the Materials Project"}, "ground_state": {"method": "r²SCAN", "program": "dft", "energy_above_hull_meV_per_atom": 70, "magnetic_order": "none"}, "notes_on_the_results": {"notes": ["No barrier is given for interstitial Mg in a neutral cell, since one candidate hop's saddle wasn't reached or wasn't sought, and the learned potential's rough energy halfway along it, 0.09 eV in this supercell, leaves open that this hop gives a lower path, once 0.31 eV is allowed for that energy's error. The search ran in the learned potential PET-MAD, in a supercell of 84 atoms that repeats every 12.3 Å, with the crystal's lattice held. The supercell is neutral, but its interstitial may pass charge to the crystal's bands, and a real one may be charged. As the potential relaxes it in this supercell, without DFT, the interstitial can rest in several forms. Form A is at (0.00, 0.00, 0.25), with 2 Si at 2.53 Å and 9 Mg at 2.84 to 3.25 Å. Form B, which is 0.39 eV higher, is a pair of Mg atoms 2.61 Å apart that share one Mg2 site. Form C, which is 0.54 eV higher, is a pair of Mg atoms 2.62 Å apart that share one Mg1 site. Form D, which is 0.54 eV higher, is at (0.33, 0.34, 0.25), with 3 Si at 2.50 to 2.84 Å and 5 Mg at 2.53 to 2.91 Å. Form E is 0.68 eV higher. In r²SCAN, form A is the lowest, and form B is 0.68 eV higher, form C is 0.74 eV higher and form D is 0.85 eV higher. Energies are counted from the interstitial's lowest form, and the potential's values, in the same supercell, are in brackets. Those values, all of the potential's other figures below and the lengths of the hops come from structures that the potential relaxed and DFT didn't. The interstitial's hops calculated in r²SCAN are one from form B to form B, in which 3 atoms move, but not in step, by 2.78, 1.48 and 1.48 Å, with its saddle at 0.73 eV (0.46); one from form A to form C, in which 3 atoms move together, by 2.25, 2.06 and 0.93 Å, at 0.73 eV (0.57); one from form B to form D, in which 2 atoms move together, by 1.33 and 0.80 Å, at 0.85 eV (0.54); one from form B to form D, in which 3 atoms move, but not in step, by 2.57, 2.06 and 1.48 Å, at 0.85 eV (0.54); one from form B to form C, in which 4 atoms move, but not in step, by 2.57, 2.02, 1.48 and 0.93 Å, at 0.86 eV (0.55); one from form A to form B, in which 3 atoms move together, by 3.10, 2.25 and 1.33 Å, at 0.87 eV (0.60). The potential's own energies, on structures that it relaxed and DFT didn't, give 0.54 eV in this supercell. Taken as they stand, DFT's give a path along c at 0.85 eV. That figure is at best an upper limit, and doesn't count as a value. The potential's own figures are also in doubt, since the interstitial's forms shift against each other by 0.45 eV between supercells of 84 and 252 atoms. Within one search, any second potential only recalculates the energies, with no atom moved, and its figures aren't given here.", "The remaining notes are on the crystal's structure and ground state.", "Learned potentials relaxed some other structures of this formula and put them higher, and DFT didn't calculate them, so one may still be lower.", "In r²SCAN, a gap as narrow as this crystal's is often half the real one, or less."]}, "run_times": {"this_calculation": ["The learned potential PET-MAD, relaxations and nudged elastic bands for an interstitial's hops, then single points of the smaller cell in PET-OMat (85 atoms, at least 49 paths, minima and saddles relaxed again with 253 atoms): 4.9 h on 16 vCPUs (AMD EPYC).", "The learned potential PET-MAD, finite-difference Hessian to precondition DFT's steps, 10 runs (85 atoms): 79 s to 2.2 min each on 4 vCPUs (AMD EPYC), summing to 18 min.", "r²SCAN single point, 24 runs (85 atoms, 2×2×2 k-mesh, spin-polarised): 49 s to 3.4 min each on 16 vCPUs, summing to 43 min.", "Together these used 92 vCPU-hours."]}}